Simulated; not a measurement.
{"formula": "NiAu4Zn5", "space_group": "P4/mmm", "property": "optical response and colour of a metal", "method": {"name": "r²SCAN", "program": "dft", "known_error": "In our tests on 21 metals, its reflectance near 633 nm missed the measured one by 4 percentage points in the median, but by 19 to 28 in copper, TiN and AuAl₂, and in an earlier test by 38 in VN."}, "notes": ["The spectrum is that of independent particles, without local fields or spin–orbit coupling. The free electrons' damping isn't calculated, but taken as 0.1 eV. The transitions between bands are smeared by 0.1 eV, and their lifetimes, which would smooth peaks and dips, are left out.", "A reflectance is a flat surface's at normal incidence, and the colour is that of its mirror reflection in daylight. They and ε are means over polarisations. The film is free-standing and has that mean ε, and the sunlight is AM1.5G. The sphere is far smaller than the wavelength, and a value for a range is a mean over photon energy.", "r²SCAN puts the filled d bands of Au too high, so any transitions from them begin too low, in a true metal by some tenths of an eV.", "The lowest plasmon is taken as the first energy at which ε₁ rises through zero with an ε₂ under 2, or under 5 if that zero is sharp. The strongest peak of energy loss can lie far higher. Over 8 eV ε₁ often grazes zero, so the plasmon can be many eV wide, and another zero could have counted. Its energy hasn't been tested against measurement."], "structure": {"cell": {"a": 3.06, "c": 15.815}, "sites": [["Ni", "1a", 0, 0, 0], ["Au", "2g", 0, 0, 0.1844], ["Au", "2g", 0, 0, 0.3957], ["Zn", "1d", 0.5, 0.5, 0.5], ["Zn", "2h", 0.5, 0.5, 0.0811], ["Zn", "2h", 0.5, 0.5, 0.2901]], "relaxed_in": "r²SCAN", "starting_structure": "a calculated one from the Alexandria database"}, "values": {"unscreened_plasma_energy_of_free_electrons_eV": 8.03, "least_unscreened_plasma_energy_over_polarisations_eV": 7.21, "polarisation_of_plasmon_and_onset": "across c", "lowest_plasmon_eV": 11.6, "interband_onset_eV": null, "reflectance_percent": {"450 nm": 59, "550 nm": 63, "633 nm": 70, "650 nm": 73}, "permittivity_at_633_nm": {"ε1": -11, "ε2": 11}, "interband_ε2": {"0.5 eV": 61, "0.75 eV": 37, "1 eV": 16, "1.25 eV": 9.1, "1.5 eV": 8.0, "2 eV": 11, "3 eV": 10, "5 eV": 4.8}, "plasmonic_quality_−ε1/ε2_at_633_nm": 1.0, "colour_CIELAB": {"L*": 84, "a*": 3, "b*": 4, "C*": 5}, "sunlight_absorbed_by_an_opaque_piece_percent": 22, "daylight_through_a_10_nm_film_percent": 32, "width_of_hyperbolic_range_eV": 0.0, "absorption_of_a_small_sphere_in_water_um2_per_um3": {"400 to 700 nm": 19, "700 to 1350 nm": 2.0}, "mean_interband_ε2_from_800_to_2500_nm": 23}, "ground_state": {"method": "r²SCAN", "program": "dft", "energy_above_hull_meV_per_atom": 21, "magnetic_order": "none"}, "notes_on_the_results": {"notes": ["The free electrons' plasma energy is 8.03 eV (8.4 across c and 7.2 along c). The plasmon is given for light polarised across c, where the crystal conducts best. That polarisation's ε₁ first rises through zero at 7.53 eV, but with an ε₂ of 3.4 that is too damped to count as a plasmon. With such a loss a zero counts only if its width is under a fifth of its energy, and this one's width is more than that energy. The lowest zero that is sharp, or has little loss, is the plasmon at 11.60 eV.", "Up to 8 eV, the mean ε₂ of the transitions between bands has a local peak of 11 at 2.5 eV. For light polarised across c, the ε₂ of the transitions between bands is already over 1 at 0.3 eV, the lowest energy that is looked at, so no onset is given. A clear window, in which it stays under 1 just above the plasmon, is looked for only where the plasmon lies under 5 eV.", "At 633 nm, depending on the polarisation, it reflects 71% across c and 68% along c, a contrast of 3 points.", "The absorption of a small sphere of it in water has no strong, clear peak between 0.5 and 5 eV, but rises to 98 μm² per μm³ by 5 eV. The sphere's plasmon needs ε₁ near −3.5 and a small ε₂.", "From 7.28 eV to 7.52 eV, ε₁ is negative for one polarisation and positive for another. But to count as hyperbolic it has to be larger in size than ε₂ in both, and no such range is 0.05 eV wide. Within that stretch it comes nearest at 7.36 eV, where ε is −0.08 + 3.5i across c and 0.07 + 3.3i along c."]}, "run_times": {"this_property": ["r²SCAN single point with independent-particle optics (10 atoms, 392 k-points, 131 bands, k·p interpolation between the k-points): 3.2 min on 4 vCPUs (Intel Xeon)."]}}